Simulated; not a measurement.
{"material": "amorphous Bi₆₇W₃₃ oxide", "family": "optical oxide films and glasses", "design": {"base": "Bi", "second": "W", "second_percent": 33, "third": null, "third_percent": 0, "fourth": null, "fourth_percent": 0}, "nominal_atomic_percent": {"Bi": 22.37, "O": 66.61, "W": 11.02}, "method": "One cell of this glass, which learned potentials quenched from the melt and DFT then relaxed. One cell's values scatter about the glass's. Springs kept the hot anions from pairing. So fast a quench leaves more disorder than a real glass has, and the composition may really crystallise or unmix. VASP then calculated the cells in r²SCAN+rVV10 at one k-point, without spin. A learned potential proposes how the ions follow a strain or a field, and directions in which it slides are pinned. That can leave one cell's modulus a fifth too high. The moduli are Voigt's averages, an upper bound. Neighbours are counted within 1.32 times the cation's usual distance to its three nearest anions, and their means are over the cations. The mean bond length averages each kind of bond's median. The formation energy is from the elements' crystals and molecules, with no correction. The electrons' responses are plain r²SCAN's. The spectrum is of independent electrons on a finer mesh, with the empty bands raised by HSE06's shift. Tauc's line is fitted where α is 30,000 to 200,000 per cm, and no gap is given where it ends well below the cells' lowest transitions. The index is at 633 nm, from ε∞ in a finite field, with that spectrum's dispersion.", "check_against_measurements": {"summary": "Against measurements on dense films and bulk glasses of oxides and oxynitrides, this method's mean error, and its root-mean-square error in a change, were: density 1% low and 5% (45 cases); Young's modulus 18% low and 21% (29 cases); index 1% high and 3% (34 cases); dielectric constant κ 3% low and 37% (76 cases); Tauc gap 13% low and 23% (31 cases, and 1 with no value). Over amorphous materials of all sorts, they were 1% high and 2% for 50 bond lengths, and 1% high and 13% for 53 coordination numbers. No formation energy or thermal conductivity was compared.", "properties": {"density": {"bar": "met", "least_change_taken_as_resolved": "12%"}, "Young's modulus": {"bar": "missed, with an error in a change of 21% (23% among films), against a bar of 11% and 64% for predicting no change", "least_change_taken_as_resolved": "26%"}, "refractive index": {"bar": "missed, with an error in a change of 4.1% among films, against a bar of 3.5% and 19% for predicting no change", "least_change_taken_as_resolved": "7%"}, "dielectric constant κ": {"bar": "missed, with an error in a change of 37% (45% among films), against a bar of 15% and 90% for predicting no change", "least_change_taken_as_resolved": "57%"}, "Tauc gap": {"bar": "missed, with an error in a change of 23%, against a bar of 9% and 39% for predicting no change", "least_change_taken_as_resolved": "26%"}, "mean bond length": {"bar": "missed, with an error in a change of 2.7% among films, against a bar of 2% and 22% for predicting no change", "least_change_taken_as_resolved": "4%"}, "mean coordination number": {"bar": "missed, with an error in a change of 13% (15% among films), against a bar of 10% and 69% for predicting no change", "least_change_taken_as_resolved": "17%"}}}, "atoms_in_the_cell": {"Bi": 24, "O": 69, "W": 11}, "density_g_per_cm3": 8.185, "mean_coordination": 5.543, "mean_bond_length_angstrom": 2.184, "formation_energy_ev_per_atom": -1.773, "failures": ["It gave no elastic constants. They came out unstable, which this method's noise can cause."], "structure_from_the_learned_potential": {"cubic_cell_side_angstrom": 12.211, "positions_angstrom": {"Bi": [[6.247, 4.332, 0.202], [10.286, 5.695, 2.103], [3.686, 1.749, 12.127], [11.954, 8.218, 11.905], [8.177, 0.529, 7.465], [10.321, 11.168, 3.531], [8.645, 6.89, 6.937], [4.904, 7.893, 12.107], [3.283, 5.29, 9.893], [8.369, 1.912, 1.958], [4.541, 0.282, 6.791], [11.085, 3.006, 6.572], [11.829, 2.466, 2.71], [4.313, 10.911, 1.519], [7.88, 10.698, 0.72], [1.549, 8.429, 2.932], [6.663, 6.965, 2.646], [4.521, 2.425, 3.219], [0.158, 6.764, 8.56], [2.874, 3.564, 6.423], [6.004, 3.184, 8.185], [11.887, 11.433, 7.336], [2.464, 8.69, 7.04], [9.976, 0.786, 10.658]], "O": [[12.166, 0.434, 0.157], [6.574, 8.423, 1.019], [1.394, 8.321, 5.261], [8.668, 1.579, 9.239], [8.982, 9.794, 11.086], [10.048, 3.642, 2.28], [5.434, 10.131, 11.166], [6.434, 4.683, 3.977], [7.356, 11.048, 9.388], [10.072, 2.837, 11.452], [4.827, 2.44, 6.431], [0.68, 7.218, 1.301], [6.868, 7.178, 5.858], [0.971, 7.541, 10.407], [7.668, 2.558, 6.733], [11.499, 6.561, 6.178], [11.851, 1.629, 9.164], [0.416, 11.018, 10.075], [2.184, 6.758, 7.86], [2.39, 1.501, 7.883], [5.145, 6.452, 8.259], [10.365, 8.238, 9.383], [9.642, 8.314, 5.811], [8.048, 4.785, 10.614], [2.709, 1.695, 4.513], [5.416, 2.563, 1.16], [8.972, 4.764, 5.166], [1.865, 1.052, 10.506], [3.772, 3.93, 8.316], [8.519, 11.434, 4.643], [10.099, 1.023, 2.804], [6.193, 9.995, 3.61], [11.359, 10.239, 5.687], [11.626, 8.209, 3.779], [7.935, 8.555, 8.32], [7.676, 2.33, 4.137], [4.408, 10.983, 8.758], [5.143, 0.395, 4.054], [2.898, 3.866, 2.124], [6.535, 4.754, 6.658], [0.735, 3.448, 7.615], [4.776, 4.103, 10.943], [3.668, 8.883, 1.24], [5.321, 6.03, 1.217], [5.286, 0.651, 11.029], [10.448, 5.686, 12.074], [9.438, 10.116, 1.912], [0.322, 4.635, 1.758], [10.781, 0.867, 6.568], [5.962, 0.837, 8.332], [0.86, 10.004, 0.337], [2.943, 11.692, 12.181], [2.63, 5.714, 0.071], [2.977, 10.772, 3.16], [4.137, 5.314, 5.719], [9.963, 10.863, 8.444], [8.656, 0.472, 0.142], [10.518, 4.772, 9.29], [2.463, 6.473, 3.036], [8.196, 5.883, 1.771], [1.715, 3.735, 10.145], [6.394, 11.628, 6.041], [3.402, 0.997, 2.055], [0.118, 8.675, 7.464], [4.308, 7.995, 6.073], [7.251, 0.052, 2.471], [1.876, 11.513, 5.568], [11.971, 3.045, 4.702], [0.589, 0.157, 3.286]], "W": [[7.47, 3.836, 5.163], [9.772, 4.512, 10.842], [1.313, 2.234, 9.149], [9.131, 9.485, 9.321], [6.714, 11.552, 4.174], [1.096, 11.567, 11.596], [2.183, 0.022, 3.999], [5.658, 11.426, 9.931], [11.554, 8.268, 5.613], [1.987, 5.341, 1.674], [5.231, 6.501, 6.512]]}}, "structure_relaxed_by_dft": {"cubic_cell_side_angstrom": 11.821, "positions_angstrom": {"Bi": [[6.298, 4.095, 0.217], [10.066, 5.251, 2.953], [3.611, 2.021, 11.629], [11.419, 7.656, 11.48], [7.939, 0.561, 7.305], [10.055, 10.523, 3.386], [8.405, 6.708, 6.802], [4.731, 7.479, 11.63], [3.125, 5.45, 9.447], [8.066, 1.701, 1.95], [4.249, 0.437, 6.554], [10.622, 3.159, 6.29], [11.552, 2.212, 2.552], [4.241, 10.541, 1.352], [7.548, 10.182, 0.623], [1.625, 8.156, 2.782], [6.553, 6.806, 2.678], [4.449, 2.268, 3.162], [0.124, 6.272, 8.237], [2.588, 3.641, 5.881], [5.699, 3.248, 7.991], [11.629, 11.277, 7.158], [2.366, 8.622, 7.019], [9.834, 0.84, 10.378]], "O": [[0.162, 0.689, 0.25], [6.366, 8.184, 0.96], [1.422, 8.083, 5.181], [8.422, 1.652, 9.069], [8.787, 9.317, 10.759], [9.698, 3.334, 2.224], [5.225, 9.698, 10.711], [6.169, 4.467, 3.712], [7.184, 10.703, 9.096], [9.725, 2.904, 11.129], [4.782, 2.6, 6.062], [0.643, 6.794, 1.281], [6.732, 7.102, 5.506], [1.034, 7.131, 10.06], [7.532, 2.625, 6.661], [10.991, 6.278, 5.899], [11.708, 1.775, 8.891], [0.257, 10.441, 10.127], [2.218, 6.508, 7.626], [2.023, 1.746, 7.023], [5.069, 6.252, 8.059], [9.888, 7.768, 8.887], [9.363, 8.271, 5.801], [7.678, 4.867, 10.159], [2.469, 1.728, 4.307], [5.382, 2.347, 1.162], [8.733, 4.459, 4.773], [2.578, 1.545, 9.63], [3.343, 3.793, 7.991], [8.208, 10.873, 4.528], [9.77, 0.799, 2.842], [5.885, 9.394, 3.688], [11.155, 10.042, 5.521], [11.217, 8.049, 3.652], [7.469, 8.284, 8.058], [7.102, 2.019, 4.172], [4.144, 10.666, 8.43], [4.658, 0.176, 4.211], [2.86, 3.553, 1.927], [6.401, 4.779, 6.405], [0.681, 3.885, 7.184], [4.705, 3.736, 10.647], [3.444, 8.465, 1.114], [5.33, 5.757, 1.154], [5.1, 0.556, 10.841], [10.318, 5.707, 11.096], [8.929, 9.428, 1.924], [0.277, 4.302, 1.622], [10.42, 0.974, 6.39], [5.756, 0.942, 8.216], [0.441, 9.673, 1.029], [2.722, 11.076, 11.635], [2.721, 5.574, 0.061], [2.936, 10.181, 3.012], [4.058, 5.508, 5.382], [9.727, 10.537, 8.201], [8.556, 0.391, 0.227], [9.978, 4.45, 8.564], [2.417, 6.059, 3.021], [8.287, 5.86, 1.974], [1.39, 4.106, 9.702], [6.126, 11.17, 6.043], [3.269, 0.709, 2.089], [0.1, 8.33, 7.329], [4.292, 8.157, 6.098], [6.684, 11.722, 2.462], [2.198, 11.038, 5.503], [11.59, 3.269, 4.418], [0.63, 11.711, 3.289]], "W": [[7.122, 3.656, 5.008], [9.41, 4.441, 10.23], [1.468, 2.555, 8.643], [8.785, 9.164, 8.973], [6.415, 10.971, 4.198], [0.914, 10.952, 11.676], [2.304, 11.756, 3.849], [5.431, 11.098, 9.575], [11.245, 8.057, 5.489], [1.931, 5.084, 1.579], [5.124, 6.565, 6.299]]}}, "run_times": ["melt and quench on the learned potential PET-MAD-S 1.6, 6 runs (99 to 104 atoms): 4,823 to 16,939 s each on 4 vCPUs (AMD EPYC, Intel Xeon).", "r²SCAN+rVV10 relaxation in VASP, 6 runs (99 to 104 atoms): 999 to 6,006 s each on 16 vCPUs (AMD EPYC, Intel Xeon).", "r²SCAN response to a field in VASP, 4 runs (99 atoms): 1,473 to 5,129 s each on 16 vCPUs (AMD EPYC, Intel Xeon).", "r²SCAN response to a field in VASP (again, by damped steps, as the Born charges had missed their sum rule), with no result, 2 runs: 4,136 to 4,226 s each on 16 vCPUs (AMD EPYC).", "r²SCAN+rVV10 elastic constants in VASP, 5 runs (99 atoms): 973 to 2,152 s each on 16 vCPUs (AMD EPYC, Intel Xeon).", "HSE06 levels in VASP, 4 runs (99 atoms): 251 to 323 s each on 16 vCPUs (AMD EPYC, Intel Xeon).", "r²SCAN optical spectrum in VASP, 4 runs (99 atoms): 579 to 1,902 s each on 16 vCPUs (AMD EPYC, Intel Xeon).", "r²SCAN response to a field in VASP (again, by damped steps, as the Born charges had missed their sum rule), 2 runs (99 atoms): 3,110 to 3,512 s each on 16 vCPUs (Intel Xeon).", "r²SCAN+rVV10 force constants in VASP, 3 runs (99 atoms): 711 to 955 s each on 16 vCPUs (AMD EPYC, Intel Xeon).", "r²SCAN+rVV10 elastic constants in VASP, with no result: 918 s on 16 vCPUs (AMD EPYC)."]}